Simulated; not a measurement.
{"material": "Al0.75Sc0.25N with O on 12.5% of the anion sites and compensating vacancies on 4.17% of the cation sites, stress-free", "series": ["Wurtzites with 6 O on anion sites and 2 cation vacancies, in a cell of 48 formula units, stress-free: the host changes", "Al0.75Sc0.25N with 3n O on anion sites and n cation vacancies, in a cell of 48 formula units, stress-free: the number n changes"], "method": "Plane-wave PAW DFT in our DFT code, with static nuclei, in a neutral periodic cell of 48 formula units, Al34Sc12N42O6. Structures were searched with the learned potential PET-MAD, which also proposed the steps, and relaxed on r²SCAN+rVV10's forces at the k-point (¼, ¼, ¼). Values in r²SCAN, PBEsol and LDA are each relaxed again in that functional, on its own lattice, and HSE06's are single points on the r²SCAN+rVV10 structures. Energies, gaps and charges are taken on four k-points that include Γ, after a search for lower electronic states, which also tries spin in the main method, and in the others if the gap is narrow. A gap is between the last filled and the first empty level there, a defect's included. The smooth cutoff is centred at 570 eV, or 510 eV in HSE06. The cell's size and c/a are free, and it keeps its hexagonal or cubic shape. The cations are in one fixed quasi-random arrangement. Coordinations are Hoppe's effective ones, with their weighted bond lengths. PET-MAD tried each compensating vacancy or guest anion on each site in turn, separately in each stress-free phase. The layered structure is the wurtzite's own cell, relaxed with each column's mean buckling held at zero, so it needn't be a minimum. Rock salt and zinc blende have a quasi-random arrangement of their own. Two cells' levels are lined up by the mean electrostatic potential at their N atoms. There is no vibrational, surface or interface energy.", "known_errors": ["The checks against measurements give mean differences, for r²SCAN+rVV10 unless another method is named. Our marks were set beforehand. A value's is in brackets, and changes between compositions or stresses have to be within 50% of their size, with 80% going the right way.", "The lattice constant a, against AlScN and GaScN films: 0.8% off on 13 values (mark 1%); the changes are 31% off; 9 of 9 go the right way. This met our marks.", "The ratio c/a, against AlScN, AlBN, GaScN and ZnMgO films: 0.9% off on 20 values (mark 1.5%); the changes are 33% off; 12 of 12 go the right way. This met our marks.", "The HSE06 gap, against AlScN, AlBN, AlYN and ZnMgO films: 12% off on 13 values (mark 10%); the changes are 39% off; 7 of 8 go the right way. This missed our marks.", "The dopant's share past which rock salt is lower than wurtzite, against where it first appears in films: 33% off on 4 values (mark 25%). This missed our marks. It's 49% against 35 to 40% in AlScN, 37% against 58% in ZnMgO, and 19% against 30% in AlCrN.", "Other dopants weren't checked, nor the effects of vacancies or strain.", "VASP's r²SCAN+rVV10 differs by 1% on 7 energies (of 339 meV per formula unit on average).", "In undoped crystals, on 33 energies (of 350 meV per formula unit on average), the differences from the RPA are 3% for r²SCAN+rVV10, 5% for r²SCAN, 9% for PBEsol, 6% for LDA and 4% for HSE06.", "A doped cell's stress-free phases are searched twice, the second time harder. So a lower form may remain.", "Another quasi-random arrangement of the dopants changed 36 energies between phases by 5% on average, and 27 meV per formula unit at most."], "energy_over_the_wurtzite_phase_meV_per_formula_unit": {"layered hexagonal (held flat)": {"r²SCAN+rVV10": 113.0, "r²SCAN": 124.0, "PBEsol": 78.7, "LDA": 69.3, "HSE06": 114.3, "methods_agree_on_the_sign": "yes"}, "rock salt": {"r²SCAN+rVV10": 132.8, "r²SCAN": 177.0, "PBEsol": 60.1, "LDA": 35.5, "HSE06": 145.5, "methods_agree_on_the_sign": "yes"}, "zinc blende": {"r²SCAN+rVV10": 112.5, "r²SCAN": 112.3, "PBEsol": 105.4, "LDA": 109.4, "HSE06": 117.1, "methods_agree_on_the_sign": "yes"}}, "lowest_of_these": {"r²SCAN+rVV10": "wurtzite", "r²SCAN": "wurtzite", "PBEsol": "wurtzite", "LDA": "wurtzite", "HSE06": "wurtzite"}, "changes": {"from": "AlN with Sc on 25% of the cation sites, stress-free", "the layered hexagonal (held flat) phase's energy over the wurtzite phase's, in meV per formula unit": {"r²SCAN+rVV10": 1.4, "r²SCAN": 1.7, "PBEsol": 3.9, "LDA": 2.9, "HSE06": 4.6, "methods_agree_on_the_sign": "too close to tell"}, "the rock salt phase's energy over the wurtzite phase's, in meV per formula unit": {"r²SCAN+rVV10": -24.9, "r²SCAN": -25.4, "PBEsol": -14.4, "LDA": -17.9, "HSE06": -14.8, "methods_agree_on_the_sign": "yes"}, "the zinc blende phase's energy over the wurtzite phase's, in meV per formula unit": {"r²SCAN+rVV10": 12.7, "r²SCAN": 13.4, "PBEsol": 12.0, "LDA": 12.9, "HSE06": 13.4, "methods_agree_on_the_sign": "yes"}, "the wurtzite phase's gap, in eV": {"r²SCAN+rVV10": -0.69, "r²SCAN": -0.71, "PBEsol": -0.59, "LDA": -0.58, "HSE06": -0.65, "methods_agree_on_the_sign": "yes"}, "the wurtzite phase's last filled and first empty levels, in eV": {"HSE06": [0.68, 0.03]}}, "phases": {"wurtzite": {"search": "PET-MAD relaxed 483 starts, of which 454 kept this phase, and r²SCAN+rVV10 refined 17.", "r²SCAN+rVV10": {"a_A": 3.228, "c_A": 4.973, "c_over_a": 1.54, "mean_u": 0.3958, "least_and_most_buckling_of_a_column_A": [0.05, 0.66], "volume_per_cation_site_A3": 22.44, "by_element": {"Al": {"coordination": 4.0, "bond_A": 1.887, "bader_charge_e": 2.5}, "Sc": {"coordination": 4.1, "bond_A": 2.076, "bader_charge_e": 1.91}, "N": {"coordination": 3.7, "bond_A": 1.923, "bader_charge_e": -2.33}, "O": {"coordination": 2.8, "bond_A": 1.86, "bader_charge_e": -1.67}}}, "r²SCAN": {"a_A": 3.232, "c_A": 4.986}, "PBEsol": {"a_A": 3.235, "c_A": 4.967}, "LDA": {"a_A": 3.21, "c_A": 4.919}, "gap_eV": {"r²SCAN+rVV10": 3.24, "r²SCAN": 3.26, "PBEsol": 2.84, "LDA": 2.82, "HSE06": 4.16}, "lowest_sites_found": [{"what": "cation vacancy", "bonded_sites": ["O", "O", "O", "O"], "nearest_vacancy_A": 5.5}, {"what": "cation vacancy", "bonded_sites": ["N", "N", "O", "O"], "nearest_vacancy_A": 5.5}, {"what": "O", "bonded_sites": ["Al", "Al", "Al", "vacancy"], "nearest_vacancy_A": 2.0}, {"what": "O", "bonded_sites": ["Al", "Al", "Al", "vacancy"], "nearest_vacancy_A": 2.0}, {"what": "O", "bonded_sites": ["Al", "Al", "Sc", "vacancy"], "nearest_vacancy_A": 2.0}, {"what": "O", "bonded_sites": ["Al", "Al", "Sc", "vacancy"], "nearest_vacancy_A": 1.9}, {"what": "O", "bonded_sites": ["Al", "Al", "Sc", "vacancy"], "nearest_vacancy_A": 2.0}, {"what": "O", "bonded_sites": ["Al", "Sc", "Sc", "vacancy"], "nearest_vacancy_A": 2.0}]}, "layered hexagonal (held flat)": {"r²SCAN+rVV10": {"a_A": 3.402, "c_A": 4.217, "c_over_a": 1.24, "mean_u": 0.5, "least_and_most_buckling_of_a_column_A": [0.0, 0.0], "volume_per_cation_site_A3": 21.13, "by_element": {"Al": {"coordination": 4.6, "bond_A": 1.951, "bader_charge_e": 2.52}, "Sc": {"coordination": 4.9, "bond_A": 2.098, "bader_charge_e": 1.9}, "N": {"coordination": 4.5, "bond_A": 1.985, "bader_charge_e": -2.34}, "O": {"coordination": 3.5, "bond_A": 1.949, "bader_charge_e": -1.68}}}, "r²SCAN": {"a_A": 3.406, "c_A": 4.223}, "PBEsol": {"a_A": 3.409, "c_A": 4.21}, "LDA": {"a_A": 3.384, "c_A": 4.166}, "gap_eV": {"r²SCAN+rVV10": 2.51, "r²SCAN": 2.52, "PBEsol": 2.12, "LDA": 2.08, "HSE06": 3.43}, "last_filled_and_first_empty_levels'_shifts_from_the_wurtzite_phase_eV": {"HSE06": [0.44, -0.29]}}, "rock salt": {"search": "PET-MAD relaxed 411 starts, of which 411 kept this phase, and r²SCAN+rVV10 refined 16.", "r²SCAN+rVV10": {"a_A": 4.165, "volume_per_cation_site_A3": 18.07, "by_element": {"Al": {"coordination": 5.8, "bond_A": 2.039, "bader_charge_e": 2.53}, "Sc": {"coordination": 5.9, "bond_A": 2.146, "bader_charge_e": 1.91}, "N": {"coordination": 5.7, "bond_A": 2.065, "bader_charge_e": -2.36}, "O": {"coordination": 4.5, "bond_A": 2.037, "bader_charge_e": -1.65}}}, "r²SCAN": {"a_A": 4.171}, "PBEsol": {"a_A": 4.167}, "LDA": {"a_A": 4.132}, "gap_eV": {"r²SCAN+rVV10": 2.33, "r²SCAN": 2.35, "PBEsol": 1.86, "LDA": 1.8, "HSE06": 3.2}, "last_filled_and_first_empty_levels'_shifts_from_the_wurtzite_phase_eV": {"HSE06": [0.25, -0.71]}, "lowest_sites_found": [{"what": "cation vacancy", "bonded_sites": ["N", "N", "N", "O", "O", "O"], "nearest_vacancy_A": 5.1}, {"what": "cation vacancy", "bonded_sites": ["N", "N", "N", "O", "O", "O"], "nearest_vacancy_A": 5.1}, {"what": "O", "bonded_sites": ["Al", "Al", "Al", "Al", "Sc", "vacancy"], "nearest_vacancy_A": 2.1}, {"what": "O", "bonded_sites": ["Al", "Al", "Al", "Al", "Sc", "vacancy"], "nearest_vacancy_A": 2.1}, {"what": "O", "bonded_sites": ["Al", "Al", "Al", "Sc", "Sc", "vacancy"], "nearest_vacancy_A": 2.1}, {"what": "O", "bonded_sites": ["Al", "Al", "Sc", "Sc", "Sc", "vacancy"], "nearest_vacancy_A": 2.1}, {"what": "O", "bonded_sites": ["Al", "Al", "Al", "Al", "Sc", "vacancy"], "nearest_vacancy_A": 2.1}, {"what": "O", "bonded_sites": ["Al", "Al", "Sc", "Sc", "Sc", "vacancy"], "nearest_vacancy_A": 2.1}]}, "zinc blende": {"search": "PET-MAD relaxed 411 starts, of which 411 kept this phase, and r²SCAN+rVV10 refined 14.", "r²SCAN+rVV10": {"a_A": 4.486, "volume_per_cation_site_A3": 22.57, "by_element": {"Al": {"coordination": 4.0, "bond_A": 1.892, "bader_charge_e": 2.49}, "Sc": {"coordination": 4.0, "bond_A": 2.057, "bader_charge_e": 1.89}, "N": {"coordination": 3.8, "bond_A": 1.929, "bader_charge_e": -2.33}, "O": {"coordination": 2.8, "bond_A": 1.862, "bader_charge_e": -1.63}}}, "r²SCAN": {"a_A": 4.493}, "PBEsol": {"a_A": 4.492}, "LDA": {"a_A": 4.455}, "gap_eV": {"r²SCAN+rVV10": 2.28, "r²SCAN": 2.3, "PBEsol": 1.86, "LDA": 1.85, "HSE06": 3.04}, "last_filled_and_first_empty_levels'_shifts_from_the_wurtzite_phase_eV": {"HSE06": [0.33, -0.79]}, "lowest_sites_found": [{"what": "cation vacancy", "bonded_sites": ["O", "O", "O", "O"], "nearest_vacancy_A": 5.5}, {"what": "cation vacancy", "bonded_sites": ["N", "N", "O", "O"], "nearest_vacancy_A": 5.5}, {"what": "O", "bonded_sites": ["Al", "Al", "Al", "vacancy"], "nearest_vacancy_A": 1.9}, {"what": "O", "bonded_sites": ["Al", "Al", "Sc", "vacancy"], "nearest_vacancy_A": 1.9}, {"what": "O", "bonded_sites": ["Al", "Sc", "Sc", "vacancy"], "nearest_vacancy_A": 1.9}, {"what": "O", "bonded_sites": ["Al", "Al", "Sc", "vacancy"], "nearest_vacancy_A": 1.9}, {"what": "O", "bonded_sites": ["Al", "Sc", "Sc", "vacancy"], "nearest_vacancy_A": 1.9}, {"what": "O", "bonded_sites": ["Al", "Al", "Al", "vacancy"], "nearest_vacancy_A": 1.9}]}}, "r²SCAN+rVV10_structure_of_the_wurtzite_phase": {"cell_A": [[9.684, 0.0, 0.0], [0.0, 11.182, 0.0], [0.0, 0.0, 9.945]], "fractional_positions": {"Al": "0.9980 0.0050 0.0018; 0.1567 0.2539 0.9967; 0.9961 0.1641 0.2514; 0.1582 0.4142 0.2475; 0.9929 0.0055 0.5021; 0.1560 0.2536 0.5054; 0.9941 0.1692 0.7532; 0.1568 0.4190 0.7536; 0.9981 0.4998 0.0017; 0.9990 0.6690 0.2545; 0.1561 0.9166 0.2564; 0.9915 0.4954 0.5028; 0.9891 0.6645 0.7542; 0.1605 0.9222 0.7532; 0.5065 0.4093 0.2585; 0.5074 0.2463 0.5075; 0.3320 0.4960 0.0077; 0.5038 0.7489 0.9974; 0.5077 0.9154 0.2572; 0.5195 0.7508 0.5059; 0.5008 0.9131 0.7456; 0.8345 0.2471 0.0019; 0.6723 0.1600 0.2583; 0.6743 0.9964 0.5053; 0.8328 0.2489 0.5044; 0.6762 0.1644 0.7508; 0.8378 0.4158 0.7544; 0.6666 0.5023 0.9983; 0.8366 0.7494 0.0020; 0.8378 0.9202 0.2530; 0.6770 0.5002 0.5067; 0.8357 0.7502 0.5021; 0.6783 0.6699 0.7533; 0.8409 0.9154 0.7490", "Sc": "0.1541 0.7530 0.9936; 0.3301 0.0042 0.0196; 0.4998 0.2532 0.0007; 0.3319 0.0028 0.4653; 0.3269 0.1624 0.7251; 0.5031 0.4208 0.7413; 0.3339 0.6734 0.2428; 0.3295 0.4945 0.4832; 0.3297 0.6736 0.7451; 0.6717 0.9939 0.9912; 0.8351 0.4112 0.2429; 0.6725 0.6684 0.2453", "N": "0.9997 0.0041 0.1933; 0.9962 0.1675 0.4421; 0.1437 0.4114 0.4349; 0.9997 0.0044 0.6915; 0.1417 0.2612 0.6953; 0.9957 0.1680 0.9439; 0.1633 0.4200 0.9468; 0.0103 0.5108 0.1904; 0.1509 0.7564 0.2045; 0.9980 0.5047 0.6933; 0.9814 0.6552 0.9400; 0.1559 0.9298 0.9417; 0.3320 0.9779 0.2298; 0.3302 0.1841 0.4931; 0.5191 0.4099 0.4517; 0.3294 0.9754 0.6880; 0.5188 0.2439 0.6992; 0.3178 0.1772 0.9467; 0.4991 0.4301 0.9479; 0.3339 0.4795 0.2063; 0.5062 0.7613 0.1849; 0.5231 0.9080 0.4465; 0.3147 0.4990 0.6888; 0.5179 0.7494 0.6944; 0.3398 0.6600 0.9607; 0.4950 0.9061 0.9350; 0.6691 0.9993 0.2022; 0.8320 0.2332 0.1918; 0.6702 0.1613 0.4492; 0.8321 0.4121 0.4525; 0.6731 0.9974 0.7001; 0.8340 0.2512 0.6952; 0.6782 0.1700 0.9387; 0.8340 0.4139 0.9512; 0.6557 0.4939 0.1876; 0.8484 0.7600 0.1921; 0.6758 0.6635 0.4539; 0.8384 0.9144 0.4458; 0.6861 0.5087 0.6976; 0.8395 0.7530 0.6910; 0.6716 0.6686 0.9482; 0.8513 0.9077 0.9384", "O": "0.1275 0.2649 0.1810; 0.9721 0.6500 0.4372; 0.1400 0.9337 0.4359; 0.1432 0.7578 0.7370; 0.5321 0.2568 0.2051; 0.3684 0.6698 0.4470"}}, "run_times": ["one phase's search with PET-MAD, and its r²SCAN+rVV10 relaxations in our DFT code, 6 runs (94 atoms): 773 to 5,765 s each on 8 vCPUs (AMD EPYC, Intel Xeon).", "one route's r²SCAN+rVV10 relaxations and elastic bands in our DFT code, with starts and steps from PET-MAD (94 atoms): 510 s on 8 vCPUs (AMD EPYC).", "r²SCAN+rVV10 single points in our DFT code, with a search for lower electronic states and Bader charges (94 atoms): 660 s on 8 vCPUs (Intel Xeon).", "the phases, bands and saddle relaxed again in r²SCAN, in our DFT code, with steps from PET-MAD (94 atoms): 573 s on 8 vCPUs (Intel Xeon).", "r²SCAN single points in our DFT code, with a search for lower electronic states (94 atoms): 541 s on 8 vCPUs (Intel Xeon).", "the phases, bands and saddle relaxed again in PBEsol, in our DFT code, with steps from PET-MAD (94 atoms): 386 s on 8 vCPUs (Intel Xeon).", "PBEsol single points in our DFT code, with a search for lower electronic states (94 atoms): 89 s on 8 vCPUs (Intel Xeon).", "the phases, bands and saddle relaxed again in LDA, in our DFT code, with steps from PET-MAD (94 atoms): 569 s on 8 vCPUs (Intel Xeon).", "LDA single points in our DFT code, with a search for lower electronic states (94 atoms): 52 s on 8 vCPUs (AMD EPYC).", "HSE06 single points in our DFT code, with a search for lower electronic states (94 atoms): 35 s on one H100."]}